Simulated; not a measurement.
{"formula": "Mg3Ga7", "space_group": "C2/m", "property": "plasma frequency and Fermi velocity", "method": {"name": "r²SCAN", "program": "The DFT code and BoltzTraP2 26.3.1", "known_error": "In our tests on 28 metals, its plasma frequencies missed the measured ones by 13% in the median and were mostly too high, most of all in the magnets Fe and FeSn, at 1.7 and 2.6 times the measured."}, "notes": ["BoltzTraP2 interpolated the bands from 6656 irreducible k-points. The sums over the Fermi surface are at 300 K, without spin–orbit coupling. The plasma frequency is Drude's, unscreened. All electrons are taken to have one mean free path λ, which isn't calculated. Correlations that make electrons heavier are left out."], "values": {"plasma_frequency_eV": 7.95, "rms_fermi_velocity_1e5_m_per_s": 11.4, "resistivity_times_mean_free_path_1e-16_ohm_m2": 9.4, "lowest_plasma_frequency_eV": 7.56, "highest_plasma_frequency_eV": 8.28, "resistivity_times_mean_free_path_along_best_axis_1e-16_ohm_m2": 8.66, "resistivity_times_mean_free_path_along_worst_axis_1e-16_ohm_m2": 10.3}, "structure": {"cell": {"a": 15.066, "b": 4.15, "c": 5.847, "beta": 100.43}, "sites": [["Mg", "2a", 0, 0, 0], ["Mg", "4i", 0.1931, 0, 0.6063], ["Ga", "2c", 0, 0, 0.5], ["Ga", "4i", 0.2028, 0, 0.1056], ["Ga", "4i", 0.3966, 0, 0.7037], ["Ga", "4i", 0.4044, 0, 0.2]], "relaxed_in": "r²SCAN", "starting_structure": "a calculated one from the Alexandria database"}, "ground_state": {"method": "r²SCAN", "program": "dft", "energy_above_hull_meV_per_atom": 87, "magnetic_order": "none"}, "notes_on_the_results": {"notes": ["The plasma frequency is 8.28 eV along b, 7.98 at 11° from c and 7.56 at 11° from the normal to the bc plane, with a root mean square of 7.95. On their own k-mesh, these sums have 0.33 states per eV and atom at the Fermi level.", "The resistivity times λ is 8.66 × 10⁻¹⁶ Ω m² along b, 9.34 at 18° from c and 10.3 at 18° from the normal to the bc plane, with a harmonic mean of 9.40."]}, "run_times": {"this_property": ["r²SCAN single point with band energies, 11 runs (10 atoms, 288 k-points): from 10 s (bands at 128 k-points) to 53 s (bands at 2,219 k-points) on 16 vCPUs, summing to 5.2 min.", "BoltzTraP2, band interpolation and Boltzmann transport, 4 runs (10 atoms, 7 bands): from 11 s (128 irreducible k-points) to 45 s (2,507 irreducible k-points) on 4 vCPUs (AMD EPYC), summing to 85 s.", "BoltzTraP2, band interpolation and Boltzmann transport (10 atoms, 7 bands, 6,656 irreducible k-points): 2.1 min on 32 vCPUs (AMD EPYC).", "Together these used 2.6 vCPU-hours."]}}